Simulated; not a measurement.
{"step": "Rh(EtCp)* + O* → Rh* + cyclo[C(CH2CH3)(O)CHCHCHCH]*", "abbreviations": {"EtCp": "ethylcyclopentadienyl, C7H9"}, "face": "Rh(211)", "about": "Part of a network of reactions for the thermal atomic layer deposition of Rh on itself. The slab was cut from the crystal at rev-vdW-DF2's lattice (a = 3.811 Å), and is 8.4 Å thick, with its lowest 50% of atoms held. It has (111) terraces three atoms wide, between (100) steps. In rev-vdW-DF2's tests of this slab with Cl, CO and an adatom, a finer k-mesh than the energies' moved an energy of adsorption by up to 0.02 eV (1.3%), a wider cell (where the site was the same) by 0.006 eV (0.4%), and more held layers by 0.03 eV (1.7%), where the percentages are of those energies' mean size. The clean slab has no moment in rev-vdW-DF2, but r²SCAN+rVV10 has a magnetic state that is 2 meV an atom lower, which isn't used.", "method": "Plane-wave PAW DFT in our DFT code. rev-vdW-DF2 made the structures and vibrations, from starts that learned potentials proposed, and r²SCAN+rVV10, optB88-vdW and RPBE are single points on those structures. optB88-vdW is close kin to rev-vdW-DF2, so their agreement shows little, and RPBE has no dispersion, so it binds large fragments too weakly. A star marks what is adsorbed. Each fragment is alone in its cell on a clean face, where a film that grows is crowded and rough. Energies are electronic, with no zero-point energy unless they say so. The slab is Rh72, with its lowest 36 atoms held, in a cell of 1.07 nm² by 27.5 Å, with a dipole correction. Its k-mesh is 2×2 shifted for structures and 3×3 for energies, which are extrapolated from a Gaussian smearing of 0.2 eV. Each energy had a search for lower electronic states. rev-vdW-DF2's also tested for a magnet, and the other methods have spin only where it found one. Wavenumbers are with the slab held still, so by the reduced mass the stretch of a bond to one of its atoms is too low, by up to about half where that atom is much the lighter. Reactants and products are each at their lowest found, and apart, from runs that aren't among those timed here. Atoms count as bonded within 1.22 times the sum of their covalent radii plus 0.1 Å, and hollows of different stacking aren't told apart.", "search": "The learned potential PET-MAD began 64 scans, and refined the lowest, which it also tried at 24 other places. Another learned potential climbed from 32 copies of the lowest tops. DFT tried 2 of the lowest paths, and a lower one may exist. Moves between sites and conformers are taken to be faster than the step. One calculator jumped between all these structures, which is the likely cause of any warning on its trajectory's energy.", "known_errors": ["Against 15 barriers of small molecules on Ru, Rh, Ir and NiAl, derived from measurements (three are those of functionals that match molecular beams, one of them RPBE), the mean absolute error was 0.41 eV (46% of the mean size) in rev-vdW-DF2, 0.50 (55%) in r²SCAN+rVV10, 0.35 (39%) in optB88-vdW and 0.16 (18%) in RPBE. On average rev-vdW-DF2 put the 7 from the gas 0.56 eV (77%) too low, the 5 splittings on the surface 0.29 eV (31%) too low and the 3 recombinations 0.28 eV (22%) too high. In rev-vdW-DF2, 29 differences between them of over 0.2 eV (0.87 on average) were 58% off, and 86% had the right sign. So rev-vdW-DF2 missed our pass mark (0.2 eV and 25%, with differences under 50% off and 85% right in sign). RPBE met it. Trends between faces are barely tested. No measured case had a halogen, a precursor or a large ligand, or was on Mo or a silicide.", "In all 26 whole reactions that were checked against tabulated enthalpies (of metal halides, carbonyls and RuO₄), all four methods put the way from the gaseous precursor to the film too far uphill, by a mean 1.6 to 1.9 eV a molecule (47% to 57% of the mean size). Their spread doesn't show this error, and how it's shared among the steps is unknown.", "A random 162 steps were searched again on PET-MAD alone, about three times as hard and from another seed. In rev-vdW-DF2 its top was over 0.1 eV lower (about 14% of a typical barrier) in 24, and that much higher in 11. Only 10 of the lower ones were converged saddles that lead to the products, and those were at most 0.5 eV lower.", "As a test of the program alone, VASP made r²SCAN+rVV10 single points on the same structures for 1099 steps of smaller fragments without spin. Its barriers differed from our DFT code's by a mean 0.004 eV (0.6% of their mean size), and by at most 0.03."], "outcome": "The top is a saddle that was converged on DFT's forces, with a negative curvature along its mode. DFT relaxations from its two sides gave the structures before and after it. Those could stop at 0.05 eV/Å, so either may be a shelf and no true minimum. It's the highest point of a path of several stages, not all of which DFT followed.", "top_above_the_reactants_eV": {"rev-vdW-DF2": 2.08, "r²SCAN+rVV10": 2.18, "optB88-vdW": 2.14, "RPBE": 2.2, "range": "0.12 eV, 6% of their mean size (0.10 eV without RPBE)"}, "reaction_energy_eV": {"rev-vdW-DF2": 1.08, "r²SCAN+rVV10": 1.14, "optB88-vdW": 1.09, "RPBE": 1.2, "range": "0.12 eV, 11% of their mean size (0.06 eV without RPBE)", "signs": "agree"}, "rates": {"about": "By transition-state theory, at kT/h over the highest in free energy of the top and the two sides, with no tunnelling, diffusion or count of equivalent paths. Where two fragments meet, a constant is per site, and is to be multiplied by both coverages. The adsorbate's atoms vibrate harmonically on a rigid slab, with imaginary modes and those under 50 cm⁻¹ raised to that, which understates the entropy of what is loosely bound.", "°C": [200, 300, 400], "forward": {"rev-vdW-DF2_zero_point_change_to_the_top_eV": -0.05, "rev-vdW-DF2_prefactor_over_the_top_at_300_°C_per_s": "1.5e+12", "log10_rate_constant_per_s": {"rev-vdW-DF2": [-9.5, -5.7, -3.0], "r²SCAN+rVV10": [-10.6, -6.6, -3.8], "optB88-vdW": [-10.1, -6.2, -3.5], "RPBE": [-10.8, -6.8, -3.9], "range": [1.3, 1.1, 0.9], "range_without_RPBE": [1.1, 0.9, 0.8]}}, "backward": {"rev-vdW-DF2_zero_point_change_to_the_top_eV": -0.09, "rev-vdW-DF2_prefactor_over_the_top_at_300_°C_per_s": "8.6e+12", "log10_rate_constant_per_s": {"rev-vdW-DF2": [3.2, 5.0, 6.2], "r²SCAN+rVV10": [2.7, 4.6, 5.9], "optB88-vdW": [2.7, 4.6, 5.9], "RPBE": [3.2, 4.9, 6.2], "range": [0.5, 0.4, 0.3], "range_without_RPBE": [0.5, 0.4, 0.3]}}}, "in_rev-vdW-DF2": {"apart": {"Rh(EtCp)*": "Rh to 5 Rh; C to 1 Rh (×4)", "O*": "O to 2 Rh", "Rh*": "Rh to 5 Rh", "cyclo[C(CH2CH3)(O)CHCHCHCH]*": "O to 2 Rh; C to 1 Rh (×4)"}, "along_the_path": {"before": {"eV_against_the_top_on_the_structures_mesh": -0.7, "parting_Rh1–C16_Å": 2.17, "forming_C9–O18_Å": 1.47, "bonded": "Rh to 5 Rh; C to 1 Rh (×2); O to 2 Rh"}, "top": {"eV_against_the_top_on_the_structures_mesh": 0.0, "parting_Rh1–C16_Å": 2.4, "forming_C9–O18_Å": 1.44, "bonded": "Rh to 5 Rh; C to 1 Rh (×4); C to 2 Rh; O to 2 Rh"}, "after": {"eV_against_the_top_on_the_structures_mesh": -0.88, "parting_Rh1–C16_Å": 3.68, "forming_C9–O18_Å": 1.46, "bonded": "Rh to 5 Rh; C to 1 Rh (×4); O to 2 Rh"}}, "at_the_top": {"bonds_to_the_slab_Å": {"Rh1–Rh(s)": [2.57, 2.57, 2.58, 2.64, 2.7], "C9–Rh(s)": [2.41], "C10–Rh(s)": [2.42, 2.47], "C12–Rh(s)": [2.14], "C14–Rh(s)": [2.15], "C16–Rh(s)": [2.44], "O18–Rh(s)": [2.08, 2.14]}, "own_bonds_Å": {"C2–C6": 1.53, "C6–C9": 1.54, "C9–C10": 1.55, "C10–C12": 1.46, "C12–C14": 1.49, "Rh1–C16": 2.4, "C9–C16": 1.57, "C14–C16": 1.47, "C9–O18": 1.44}, "bader_charge_e": -0.64, "bader_charges_e": {"Rh1": 0.06, "C2": 0.03, "C6": 0.05, "C9": 0.48, "C10": -0.17, "C12": -0.09, "C14": -0.09, "C16": -0.17, "O18": -0.93}, "work_function_eV": {"clean": 5.15, "with_it": 4.35}, "d_band_centre_of_the_bonded_atoms_when_clean_eV": -1.77, "largest_move_of_a_slab_atom_Å": 0.17, "wavenumbers_cm-1": "60i 71 87 104 119 128 153 173 175 216 241 321 373 396 420 452 506 558 606 681 693 731 736 757 860 863 875 909 931 949 998 1005 1031 1076 1102 1161 1215 1254 1264 1282 1302 1360 1415 1445 1453 2923 2932 2942 2950 2962 3011 3019 3027 3035", "structure_Å": "Rh1 0.00 0.00 0.78; C2 -2.97 0.28 4.51; H3 -3.44 0.32 5.51; H4 -1.88 0.17 4.66; H5 -3.14 1.25 4.01; C6 -3.55 -0.86 3.69; H7 -3.35 -1.84 4.16; H8 -4.64 -0.75 3.61; C9 -3.02 -0.92 2.25; C10 -3.65 -2.11 1.47; H11 -4.72 -2.31 1.67; C12 -2.72 -3.23 1.49; H13 -3.04 -4.24 1.77; C14 -1.38 -2.72 1.90; H15 -0.72 -3.35 2.51; C16 -1.49 -1.28 2.15; H17 -0.84 -0.82 2.91; O18 -3.23 0.36 1.61; Rh(s) -0.92 0.96 -1.42; Rh(s) 1.17 -0.79 -1.38; Rh(s) 1.48 1.75 -0.64; Rh(s) -0.25 -2.54 0.09; Rh(s) -2.34 -0.66 -0.05; Rh(s) -4.77 -1.65 -0.63; Rh(s) -2.69 -3.37 -0.64; Rh(s) -4.50 0.94 0.07"}}, "notes_on_the_results": {"doubts": ["Rh(EtCp)* has a ring that lies on the slab, and holds its Rh by only one carbon, so it's well on the way to splitting."]}, "run_times": ["a search for a fragment's poses with the learned potential PET-MAD (89 atoms): 858 s on 16 vCPUs (AMD EPYC).", "a search for a step's saddles with the learned potential PET-MAD (90 atoms): 4,718 s on 16 vCPUs (Intel Xeon).", "rev-vdW-DF2 search for a saddle and its ends in our DFT code, with the learned potential PET-MAD choosing the steps (90 atoms): 7,025 s on 16 vCPUs (Intel Xeon).", "rev-vdW-DF2 relaxation of a slab in our DFT code (72 atoms): 34 s on 16 vCPUs (AMD EPYC).", "rev-vdW-DF2 single point on a slab in our DFT code, with a search for lower electronic states, 3 runs (72 to 90 atoms): 21 to 582 s each on 16 vCPUs (AMD EPYC).", "r²SCAN+rVV10 single point on a slab in our DFT code, with a search for lower electronic states, 2 runs (72 to 90 atoms): 139 to 575 s each on 16 vCPUs (AMD EPYC, Intel Xeon).", "optB88-vdW single point on a slab in our DFT code, with a search for lower electronic states, 2 runs (72 to 90 atoms): 38 to 94 s each on 16 vCPUs (AMD EPYC, Intel Xeon).", "RPBE single point on a slab in our DFT code, with a search for lower electronic states, 2 runs (72 to 90 atoms): 29 to 177 s each on 16 vCPUs (AMD EPYC, Intel Xeon).", "searches for saddles and their ends with a learned potential, and not DFT (90 atoms): 20 s on one shared H100.", "rev-vdW-DF2 force constants of an adsorbate by finite differences in our DFT code, 3 runs (90 atoms): 647 to 1,027 s each on 16 vCPUs (AMD EPYC, Intel Xeon)."]}